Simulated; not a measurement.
{"formula": "RbK2Gd(AsO4)2", "space_group": "P-3m1", "property": "Bader charges", "method": {"name": "r²SCAN, with Bader's analysis of the density", "program": "our DFT code", "known_error": "In our tests on over 100 crystals, our DFT code's and VASP's mean charges of an element differed by 0.01 e in the median, and by about 0.3 e at most, in perchlorates, where our DFT code's match a calculation with all the electrons."}, "notes": ["Sites are numbered by element in the order of the structure's list, and are given only where an element's atoms differ by 0.05 e or more.", "A Bader charge is not an oxidation state: in a salt it's usually smaller, and in an alloy it also counts how the atoms share the space.", "Our own script averages the atoms' charges, and gives any maximum of the density on a bond between two like atoms of a non-metal or metalloid to those atoms.", "The remaining notes are on the crystal's structure and ground state.", "The gap in r²SCAN is typically 20 to 30% too narrow, by our tests.", "r²SCAN can choose the wrong magnetic order, or give one to a crystal that really has none."], "caution": "The crystal's structure or ground state is in some doubt; see the notes after the results.", "structure": {"cell": {"a": 5.909, "c": 7.663}, "sites": [["Rb", "1a", 0, 0, 0], ["K", "2d", "1/3", "2/3", 0.3064], ["Gd", "1b", 0, 0, 0.5], ["As", "2d", "1/3", "2/3", 0.7601], ["O", "2d", "1/3", "2/3", 0.9749], ["O", "6i", 0.1795, 0.8205, 0.6743]], "relaxed_in": "r²SCAN", "starting_structure": "a calculated one from the Open Quantum Materials Database"}, "values": {"mean_charges_e": {"Rb": 0.88, "K": 0.86, "Gd": 2.24, "As": 2.81, "O": -1.31}, "charges_of_unlike_sites_e": {"O1": -1.25, "O2": -1.33}, "mean_basin_volumes_Å3": {"Rb": 26.3, "K": 18.8, "Gd": 14.4, "As": 7.9, "O": 17.2}}, "ground_state": {"method": "r²SCAN", "program": "our DFT code", "energy_above_hull_meV_per_atom": 6, "magnetic_order": "ferromagnetic", "kind_of_order_is_decided_in_this_method": false}, "notes_on_the_results": {"notes": ["The remaining notes are on the crystal's structure and ground state.", "The magnetic order is undecided, since the lowest states are too close to rank with confidence.", "The gap depends on the order: in r²SCAN and on the same k-points, another state, with opposed spins and no net moment, has a gap that is 0.08 eV wider."]}, "run_times": {"this_property": ["Our DFT code, r²SCAN single point with Bader charges (14 atoms, 288 k-points, spin-polarised): 17 s on 16 vCPUs (AMD EPYC)."]}}